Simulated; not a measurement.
{"series": "Ions by the loss of NMe2 from Zr(NH2)₃₋ₙ(NMe2)ₙ, in the gas", "what_changes": "the number of NH2 ligands that NMe2 replaces, n", "about": "These values are gathered from the members' own records, and the series may have further members that aren't given here. A pair of members is compared in the methods that have both. The methods disagree on it if two put it in opposite orders, each by more than any stated margin, and it's otherwise too close to tell if one is within that margin. Signs are counted likewise. A percentage is null where the mean size is within the margin. Agreement between methods doesn't show that they're right.", "quantities": [{"quantity": "the threshold at 0 K of dissociative attachment, with the electron on what is lost, in eV", "methods_and_checks": ["A threshold is the least energy that an electron has to bring for the parts at rest, with no barrier or resonance calculated, and a negative one means that the step gives out energy. Single points in PySCF, in a triple-zeta basis with diffuse functions (quadruple zeta for CCSD(T)), on ωB97X-D3(BJ) structures, with a shared spin–orbit shift and, unless the value is vertical, zero-point energy. A member may never have been made. Each ion has the lowest form that any start reached. Other isomers weren't searched for, and may lie lower. Thresholds of attachment aren't checked against measurements."], "members": [{"member": "e⁻ + Zr(NH2)2(NMe2) → Zr(NH2)2 + NMe2⁻", "note": "The methods disagree on the spin of Zr(NH2)2: the triplet is lower in PBE0-D3(BJ) and r²SCAN-D4, by up to 0.05 eV. The relaxed Zr(NH2)2 is taken as the singlet in every method. In ωB97M-V, Zr(NH2)2 is a mixture of spins (⟨S²⟩ is 0.58, against 0.00 for a pure singlet), and no energy is corrected for that.", "ωB97M-V": 3.49, "PBE0-D3(BJ)": 3.55, "r²SCAN-D4": 3.49, "B2GP-PLYP-D3(BJ)": 3.69, "CCSD(T)": 3.6}, {"member": "e⁻ + Zr(NH2)(NMe2)2 → Zr(NH2)(NMe2) + NMe2⁻", "note": "The methods disagree on the spin of Zr(NH2)(NMe2): the triplet is lower in PBE0-D3(BJ) and r²SCAN-D4, by up to 0.04 eV. The relaxed Zr(NH2)(NMe2) is taken as the singlet in every method. In ωB97M-V, Zr(NH2)(NMe2) is a mixture of spins (⟨S²⟩ is 0.56, against 0.00 for a pure singlet), and no energy is corrected for that.", "ωB97M-V": 3.47, "PBE0-D3(BJ)": 3.51, "r²SCAN-D4": 3.43, "B2GP-PLYP-D3(BJ)": 3.65}, {"member": "e⁻ + Zr(NMe2)3 → Zr(NMe2)2 + NMe2⁻", "note": "The methods disagree on the spin of Zr(NMe2)2: the triplet is lower in r²SCAN-D4, by up to 0.03 eV. The relaxed Zr(NMe2)2 is taken as the singlet in every method. In ωB97M-V, Zr(NMe2)2 is a mixture of spins (⟨S²⟩ is 0.52, against 0.00 for a pure singlet), and no energy is corrected for that.", "ωB97M-V": 3.38, "PBE0-D3(BJ)": 3.4, "r²SCAN-D4": 3.31, "B2GP-PLYP-D3(BJ)": 3.55}], "agreement": {"margin": 0.05, "all methods": {"on_each_member's_sign": {"agree": 3, "disagree": 0}, "on_each_pair's_order": {"agree": 2, "disagree": 0, "too_close_to_tell": 1}}, "PBE0-D3(BJ) against ωB97M-V": {"on_each_member's_sign": {"agree": 3, "disagree": 0}, "on_each_pair's_order": {"agree": 2, "disagree": 0, "too_close_to_tell": 1}, "mean_difference": 0.04, "mean_absolute_difference_as_percent_of_the_mean_size": 1.2, "mean_absolute_difference_in_changes_between_members_as_percent_of_their_mean_size": 36.4}, "r²SCAN-D4 against ωB97M-V": {"on_each_member's_sign": {"agree": 3, "disagree": 0}, "on_each_pair's_order": {"agree": 2, "disagree": 0, "too_close_to_tell": 1}, "mean_difference": -0.0367, "mean_absolute_difference_as_percent_of_the_mean_size": 1.1, "mean_absolute_difference_in_changes_between_members_as_percent_of_their_mean_size": 63.6}, "B2GP-PLYP-D3(BJ) against ωB97M-V": {"on_each_member's_sign": {"agree": 3, "disagree": 0}, "on_each_pair's_order": {"agree": 2, "disagree": 0, "too_close_to_tell": 1}, "mean_difference": 0.183, "mean_absolute_difference_as_percent_of_the_mean_size": 5.3, "mean_absolute_difference_in_changes_between_members_as_percent_of_their_mean_size": 27.3}}}, {"quantity": "the threshold at 0 K of dissociative ionisation, in eV", "methods_and_checks": ["A threshold is the least energy that an electron has to bring for the parts at rest, with no barrier or resonance calculated, and a negative one means that the step gives out energy. Single points in PySCF, in a triple-zeta basis with diffuse functions (quadruple zeta for CCSD(T)), on ωB97X-D3(BJ) structures, with a shared spin–orbit shift and, unless the value is vertical, zero-point energy. A member may never have been made. Each ion has the lowest form that any start reached. Other isomers weren't searched for, and may lie lower. The check that follows covers only the members that are marked as within it. On 16 measured thresholds of dissociative ionisation (of halomethanes, three hydrides and three carbonyls), ωB97M-V is off by a mean of 0.25 eV (2.1%), which passes the limit of 3% that was set beforehand, as do its trends."], "members": [{"member": "e⁻ + Zr(NH2)2(NMe2) → Zr(NH2)2⁺ + NMe2 + 2 e⁻", "ωB97M-V": 9.93, "PBE0-D3(BJ)": 9.87, "r²SCAN-D4": 9.81, "B2GP-PLYP-D3(BJ)": 10.06, "CCSD(T)": 10.16}, {"member": "e⁻ + Zr(NH2)(NMe2)2 → Zr(NH2)(NMe2)⁺ + NMe2 + 2 e⁻", "ωB97M-V": 9.6, "PBE0-D3(BJ)": 9.52, "r²SCAN-D4": 9.43, "B2GP-PLYP-D3(BJ)": 9.68}, {"member": "e⁻ + Zr(NMe2)3 → Zr(NMe2)2⁺ + NMe2 + 2 e⁻", "ωB97M-V": 9.33, "PBE0-D3(BJ)": 9.2, "r²SCAN-D4": 9.14, "B2GP-PLYP-D3(BJ)": 9.34}], "agreement": {"margin": 0.05, "all methods": {"on_each_member's_sign": {"agree": 3, "disagree": 0}, "on_each_pair's_order": {"agree": 3, "disagree": 0}}, "PBE0-D3(BJ) against ωB97M-V": {"on_each_member's_sign": {"agree": 3, "disagree": 0}, "on_each_pair's_order": {"agree": 3, "disagree": 0}, "mean_difference": -0.09, "mean_absolute_difference_as_percent_of_the_mean_size": 0.9, "mean_absolute_difference_in_changes_between_members_as_percent_of_their_mean_size": 11.7}, "r²SCAN-D4 against ωB97M-V": {"on_each_member's_sign": {"agree": 3, "disagree": 0}, "on_each_pair's_order": {"agree": 3, "disagree": 0}, "mean_difference": -0.16, "mean_absolute_difference_as_percent_of_the_mean_size": 1.7, "mean_absolute_difference_in_changes_between_members_as_percent_of_their_mean_size": 11.7}, "B2GP-PLYP-D3(BJ) against ωB97M-V": {"on_each_member's_sign": {"agree": 3, "disagree": 0}, "on_each_pair's_order": {"agree": 3, "disagree": 0}, "mean_difference": 0.0733, "mean_absolute_difference_as_percent_of_the_mean_size": 0.8, "mean_absolute_difference_in_changes_between_members_as_percent_of_their_mean_size": 20.0}}}, {"quantity": "the threshold at 0 K of dissociative attachment, with the electron on what remains, in eV", "methods_and_checks": ["A threshold is the least energy that an electron has to bring for the parts at rest, with no barrier or resonance calculated, and a negative one means that the step gives out energy. Single points in PySCF, in a triple-zeta basis with diffuse functions (quadruple zeta for CCSD(T)), on ωB97X-D3(BJ) structures, with a shared spin–orbit shift and, unless the value is vertical, zero-point energy. A member may never have been made. Each ion has the lowest form that any start reached. Other isomers weren't searched for, and may lie lower. Thresholds of attachment aren't checked against measurements."], "members": [{"member": "e⁻ + Zr(NH2)2(NMe2) → Zr(NH2)2⁻ + NMe2", "note": "In the reference determinant of B2GP-PLYP-D3(BJ), Zr(NH2)2⁻ is a mixture of spins (⟨S²⟩ is 0.95, against 0.75 for a pure doublet), which makes B2GP-PLYP-D3(BJ) less sure.", "ωB97M-V": 3.46, "PBE0-D3(BJ)": 3.5, "r²SCAN-D4": 3.48, "B2GP-PLYP-D3(BJ)": 3.64, "CCSD(T)": 3.49}, {"member": "e⁻ + Zr(NH2)(NMe2)2 → Zr(NH2)(NMe2)⁻ + NMe2", "note": "In the reference determinant of B2GP-PLYP-D3(BJ), Zr(NH2)(NMe2)⁻ is a mixture of spins (⟨S²⟩ is 0.98, against 0.75 for a pure doublet), which makes B2GP-PLYP-D3(BJ) less sure.", "ωB97M-V": 3.48, "PBE0-D3(BJ)": 3.49, "r²SCAN-D4": 3.45, "B2GP-PLYP-D3(BJ)": 3.67}, {"member": "e⁻ + Zr(NMe2)3 → Zr(NMe2)2⁻ + NMe2", "note": "In the reference determinant of B2GP-PLYP-D3(BJ), Zr(NMe2)2⁻ is a mixture of spins (⟨S²⟩ is 0.98, against 0.75 for a pure doublet), which makes B2GP-PLYP-D3(BJ) less sure.", "ωB97M-V": 3.49, "PBE0-D3(BJ)": 3.48, "r²SCAN-D4": 3.4, "B2GP-PLYP-D3(BJ)": 3.69}], "agreement": {"margin": 0.05, "all methods": {"on_each_member's_sign": {"agree": 3, "disagree": 0}, "on_each_pair's_order": {"agree": 0, "disagree": 0, "too_close_to_tell": 3}}, "PBE0-D3(BJ) against ωB97M-V": {"on_each_member's_sign": {"agree": 3, "disagree": 0}, "on_each_pair's_order": {"agree": 0, "disagree": 0, "too_close_to_tell": 3}, "mean_difference": 0.0133, "mean_absolute_difference_as_percent_of_the_mean_size": 0.6, "mean_absolute_difference_in_changes_between_members_as_percent_of_their_mean_size": null}, "r²SCAN-D4 against ωB97M-V": {"on_each_member's_sign": {"agree": 3, "disagree": 0}, "on_each_pair's_order": {"agree": 0, "disagree": 0, "too_close_to_tell": 3}, "mean_difference": -0.0333, "mean_absolute_difference_as_percent_of_the_mean_size": 1.3, "mean_absolute_difference_in_changes_between_members_as_percent_of_their_mean_size": null}, "B2GP-PLYP-D3(BJ) against ωB97M-V": {"on_each_member's_sign": {"agree": 3, "disagree": 0}, "on_each_pair's_order": {"agree": 0, "disagree": 0, "too_close_to_tell": 3}, "mean_difference": 0.19, "mean_absolute_difference_as_percent_of_the_mean_size": 5.5, "mean_absolute_difference_in_changes_between_members_as_percent_of_their_mean_size": null}}}]}